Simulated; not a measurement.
{"formula": "RuP4", "space_group": "P-1", "property": "point defect", "of": {"defect": "Si on P's site", "site": ["P", "2i", 0.2059, 0.7042, 0.8759]}, "method": {"name": "r²SCAN supercell at one k-point, searched from several starting structures in PBEsol, corrected for its size, and set against HSE06's band edges", "program": "VASP 6.6.1, with our DFT code for the band edges and the permittivity, and pydefect 0.10.1 for the correction", "known_error": "Twenty-four acceptors' levels were 0.26 eV from measured ones on average, and mostly too deep; formation energies were 0.5 eV off for Schottky and Frenkel pairs, nearly all in halides, and a like calculation of neutral oxygen vacancies was 0.8 eV off."}, "notes": ["Charges from +1 to −1 were calculated, in a supercell of 75 atoms whose images lie 10.2 Å apart. There, at one mean-value k-point, away from Γ, VASP relaxed ten defect structures with PBEsol, and then, with r²SCAN, the best at each charge that the defect held. A relaxation stops, often at its first step in the second functional, once it is predicted to gain under 4 meV more in the first or 8 meV in the second, and that gain is counted. One that runs out of steps may have up to 50 meV left. The size correction (after Kumagai and Oba) uses a static permittivity of 17.8 to 19.6 by axis. Of three sites it is on the one that is lowest at a charge of −1, by 0.07 and 0.15 eV in PBEsol. Its other charges were started only there, and on another site its levels may differ. Of the six sites that P has, only three were calculated.", "This method has missed carriers that trap themselves on low-spin Co in its oxides, so it may miss one on Ru here, and a level near a band edge may in truth be deeper.", "Only the nearest neighbours are listed, so longer bonds may be left out.", "The remaining notes are on the crystal's structure and ground state.", "The gap in r²SCAN is typically 20 to 30% too narrow, by our tests."], "caution": "Some of these results are doubtful; see the notes after them.", "structure": {"cell": {"a": 4.732, "b": 7.17, "c": 7.548, "alpha": 111.1, "beta": 90.37, "gamma": 100.52}, "sites": [["Ru", "1a", 0, 0, 0], ["Ru", "2i", 0.0587, 0.6265, 0.3291], ["P", "2i", 0.1787, 0.1616, 0.7849], ["P", "2i", 0.2059, 0.7042, 0.8759], ["P", "2i", 0.273, 0.4272, 0.4508], ["P", "2i", 0.3409, 0.914, 0.5625], ["P", "2i", 0.3912, 0.1691, 0.2316], ["P", "2i", 0.4016, 0.6317, 0.0993]], "relaxed_in": "r²SCAN", "starting_structure": "a measured one from the Crystallography Open Database"}, "values": {"host_band_gap_eV": 1.93, "stable_charges": [0, -1], "transition_levels": [{"charges": "0/-1", "above_valence_band_eV": 0.14, "below_conduction_band_eV": 1.79}], "formation_energy_with_fermi_level_at_valence_band_top_eV": {"0": 1.61, "-1": 1.75}, "formation_energy_with_fermi_level_in_mid_gap_eV": 0.79, "growth_for_these_energies": {"favours_the_defect": "most", "chemical_potentials_from_elements_at_0_K_eV": {"Si": -0.26, "P": -0.23}, "in_equilibrium_with": ["solid RuP₃ from the Materials Project", "solid RuSi₄P₄ from the Materials Project"]}, "unpaired_electrons": {"0": 1, "-1": 0}}, "ground_state": {"method": "r²SCAN", "program": "our DFT code", "energy_above_hull_meV_per_atom": 0, "magnetic_order": "none"}, "notes_on_the_results": {"notes": ["Aligned by the mean electrostatic potential, HSE06's valence-band top lies 0.39 eV below r²SCAN's, and its conduction-band bottom 0.21 eV above r²SCAN's, whose gap is 1.32 eV with the supercell's settings. Unless it is said below, a deep level stays put while those edges move, so its depth changes by that edge's shift.", "At a charge of 0 the hole has a wide orbital made of the band's own states, so that hole's energy is counted from the valence-band top, and moves with it from r²SCAN to HSE06.", "At a charge of −1, it has 2 P at 2.22 to 2.30 Å and 2 Ru at 2.40 to 2.44 Å, where P had 2 P at 2.18 to 2.24 Å and 2 Ru at 2.38 to 2.42 Å. At a charge of 0, with one unpaired electron and 45% of the atoms' spin on two Ru, it has 2 P at 2.26 to 2.29 Å and 2 Ru at 2.37 to 2.45 Å, where P had 2 P at 2.18 to 2.24 Å and 2 Ru at 2.38 to 2.42 Å.", "With the Fermi level at the valence-band top, the formation energy is 1.67 eV at a charge of +1. By these runs that charge is never stable, and in a larger cell the defect may not keep it.", "With the Fermi level less than 0.17 eV below the conduction-band bottom its energy is below zero, so it would form until it had pushed the Fermi level back."]}, "run_times": {"this_property": ["Our DFT code, r²SCAN single point (15 atoms, 45 k-points): 9 s on 4 vCPUs (AMD EPYC).", "Our DFT code, HSE06 single point with band energies (15 atoms, 72 k-points, bands at 8 k-points): 4.9 min on 16 vCPUs (AMD EPYC).", "Our DFT code, r²SCAN single point with band energies (15 atoms, 96 k-points, bands at 4 k-points): 10 s on 16 vCPUs (Intel Xeon).", "Our DFT code, r²SCAN DFPT Γ-point phonons, permittivity and Born charges with their ground state (15 atoms, 72 k-points, 240-point k-mesh for the density and further k-points of its own for the field's response): 2.2 min on 16 vCPUs (AMD EPYC).", "pydefect, finite-size charge corrections, 10 runs: 2 to 3 s each on 4 vCPUs (AMD EPYC), summing to 22 s.", "Its runs, timed or not, include those on the perfect crystal, and any on an element, but not those behind its hull of competing phases."]}}